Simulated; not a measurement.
{"formula": "RbVOF3", "space_group": "Pbam", "property": "band gap", "method": {"name": "HSE06, without phonons or spin–orbit coupling", "program": "dft", "known_error": "In our tests on seven magnetic oxides of Ti or V, HSE06's gap was 0.9 to 2.2 eV wider than the measured one."}, "notes": ["Whether the gap is direct is judged in the zone of the magnetic cell, which is twice as large as the crystal's primitive cell and folds its bands.", "Excitations within a partly filled d shell can absorb light far below this gap.", "The remaining notes are on the crystal's structure and ground state.", "r²SCAN+U can choose the wrong magnetic order, or give one to a crystal that really has none.", "A U can give moments to a compound with one d electron that really has none, as it does the metal SrVO₃, and VO₂, whose ions really pair."], "values": {"band_gap_eV": 4.4, "gap_type": "direct", "least_direct_gap_eV": 4.4, "sizes_of_the_largest_moments_within_atomic_spheres_μB": {"V": 0.73, "O": 0.11}}, "structure": {"cell": {"a": 6.746, "b": 14.847, "c": 3.87}, "sites": [["Rb", "4g", 0.193, 0.1682, 0], ["V", "4h", 0.1569, 0.4127, 0.5], ["O", "4h", 0.1114, 0.891, 0.5], ["F", "4g", 0.1101, 0.4145, 0], ["F", "4h", 0.0325, 0.2985, 0.5], ["F", "4h", 0.1553, 0.5438, 0.5]], "relaxed_in": "r²SCAN+U (U = 1 eV on V)", "starting_structure": "a calculated one from the Materials Project"}, "ground_state": {"method": "r²SCAN+U", "program": "dft", "energy_above_hull_meV_per_atom": 3, "band_gap_eV": 2.57, "magnetic_order": "antiferromagnetic"}, "run_times": {"this_property": ["HSE06 single point with band energies (48 atoms, 12 k-points, bands at 4 k-points, spin-polarised): 2.9 min on 32 vCPUs (AMD EPYC)."]}}